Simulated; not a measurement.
{"formula": "La3Ag4Si2", "space_group": "C2/m", "property": "surface energy and work function", "of": {"face": "(4 0 -1)", "termination": "Ag, with AgSi at 0.14 Å beneath it as cut"}, "method": {"name": "r²SCAN on a slab", "program": "dft", "known_error": "In our r²SCAN tests, work functions were 0.2 eV too low on average and up to 0.7 (37 faces of 16 crystals), and five elements' mean surface energies within 21% of measurement; compounds' are untested."}, "notes": ["The surface stress is rough: in our test on one face of a metal, it went from 0.8 to 1.9 N/m with the mesh and the thickness.", "The cut breaks 15.6 La–Ag (3.23 to 3.46 Å), 7.8 La–Si (3.32 to 3.34 Å), 3.9 La–La (3.95 to 4.00 Å), 2.6 Ag–Si (2.61 Å) and 1.3 Ag–Ag (2.79 Å) bonds per nm², for the two new faces together.", "The slab is bare and stoichiometric. A learned potential (PET-OMat) chose its cut and starting positions, from which r²SCAN relaxed it. A reconstruction may have been missed, and no other thickness was tried."], "structure": {"cell": {"a": 11.333, "b": 4.515, "c": 8.986, "beta": 109}, "sites": [["La", "2a", 0, 0, 0], ["La", "4i", 0.332, 0, 0.3411], ["Ag", "4i", 0.0546, 0, 0.3818], ["Ag", "4i", 0.2853, 0, 0.9375], ["Si", "4i", 0.3937, 0, 0.7226]], "relaxed_in": "r²SCAN", "starting_structure": "a calculated one from the Alexandria database", "slab": {"atoms": 36, "thickness_A": 11.3, "surface_cell": {"a": 4.51, "b": 17.14, "gamma": 82.4}}}, "values": {"surface_energy_J_per_m2": 0.89, "work_function_eV": 3.04, "tensile_surface_stress_averaged_over_directions_N_per_m": 0.7, "outer_atoms_move_out_from_slab_middle_A": {"Ag": -0.33}}, "ground_state": {"method": "r²SCAN", "program": "dft", "energy_above_hull_meV_per_atom": 29, "magnetic_order": "none"}, "run_times": {"this_property": ["The learned potential PET-OMat, first guess at the structure, which DFT may not use (9 atoms): 16 s on 4 vCPUs (AMD EPYC).", "The learned potential PET-OMat, screening and relaxations of candidate slabs, 3 runs (at most 112 atoms): from 62 s (1 face) to 5.6 min (17 faces) on 16 vCPUs (AMD EPYC), summing to 7.8 min.", "r²SCAN relaxation in a fixed cell, 3 runs (cell with vacuum): from 69 s (45 atoms, 20 k-points, 5 steps) to 2.3 min (36 atoms, 24 k-points, 7 steps) on 16 vCPUs, summing to 4.6 min.", "r²SCAN single point, 6 runs: from 58 s (9 atoms, 1,015 k-points) to 2.8 min (45 atoms, 35 k-points, cell with vacuum) on 16 vCPUs, summing to 8.8 min.", "Together these used 5.7 vCPU-hours.", "These runs were for 3 cuts of its faces together."]}}